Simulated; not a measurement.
{"molecule": "W(C6H6)(CO)2", "what": "The cross section and rate for the ionisation of (benzene)dicarbonyltungsten by electrons, with its polarisability, in the gas", "formula": "C8H6O2W", "ligands": {"C6H6": "benzene", "CO": "carbonyl"}, "about": "Each species is calculated as one molecule in vacuum, in its lowest form found. Molecules are chosen to fill series, and some have never been made.", "series": ["The ions of M(C6H6)(CO)2, in the gas", "The ions of W(CO)2L (L neutral), in the gas", "The ions of W(C6H6)(CO)ₙ, in the gas"], "method": {"structure": "The lowest form found of the neutral, a singlet, from starts that the learned potential OrbMol-v2 proposed. It was relaxed in ωB97X-D3(BJ), in PySCF.", "cross_section": "The binary-encounter-Bethe (BEB) model of Kim and Rudd (Phys. Rev. A 50, 3954), a formula with no fitted constant, on the binding and kinetic energies of Hartree–Fock orbitals from PySCF 2.15.1. Those are in def2-TZVP. The level with the largest share (55%) of the orbital that ωB97X-D3(BJ)'s ion lacks is moved to ωB97M-V's vertical ionisation energy, as is any that lies above that, and the others keep Hartree–Fock's energies, which are often too deep. The rates depend strongly on those levels, so they're rougher than the peak. It's the total over all the ions that a collision gives, but leaves out excitation followed by autoionisation. Orbitals of like energies are listed together. Atoms beyond Ne have that basis uncontracted, and SBKJC core potentials, after Huo and Kim (Chem. Phys. Lett. 319, 576). Ionisation from those cores is left out.", "on_G₀W₀'s_levels": "The same sum, on ωB97X-D3(BJ)'s orbitals in that basis, with their binding energies from PySCF's G₀W₀ (density-fitted, by analytic continuation), and with no level moved. Each estimates a band of the photoelectron spectrum, without spin–orbit coupling, though beyond about 20 eV a real band often breaks up into satellites. Levels that DFT puts deeper than 40 eV only keep DFT's energies, and are marked so. A level's make-up is Löwdin's, in the free atoms' orbitals.", "dipole_and_polarisability": "ωB97M-V without its VV10 term, in PySCF, with all electrons in x2c-TZVPPall and diffuse functions. The polarisability is the electronic part alone, from the dipole in small static fields."}, "checks_against_measurements": ["On 1 measured peak cross section of a transition metal's compound, BEB on Hartree–Fock's levels is off by 0.30 Å² (2.0%), but that is too few to judge. BEB on G₀W₀'s levels is off by 9.7%.", "The rates, and the cross sections away from the peak, aren't checked.", "On 23 measured first photoelectron bands of transition metals' compounds (mostly closed shells), G₀W₀ is off by a mean of 0.25 eV (2.6%) and at most 0.7 eV, which passes the limit of 5% that was set beforehand. Their deeper levels aren't checked.", "On 16 measured polarisabilities (of hydrides, halides, three metallocenes and OsO4), ωB97M-V is off by a mean of 0.31 Å³ (3.6%), which passes the limit of 6% that was set beforehand, as do its trends. It had no case like this one, so this counts as unchecked."], "vertical_ionisation_energy_eV": {"ωB97M-V": 6.82, "PBE0-D3(BJ)": 7.0, "r²SCAN-D4": 7.07, "B2GP-PLYP-D3(BJ)": 7.15}, "Hartree–Fock_orbitals_[binding_eV,kinetic_eV,electrons]": [[7.3, 36.8, 4], [7.6, 40.5, 2, "moved to the ionisation energy"], [11.5, 30.4, 4], [14.3, 35.5, 6], [15.8, 51.5, 2], [16.3, 50.6, 8], [16.9, 32.9, 2], [17.3, 34.0, 2], [17.3, 38.7, 2], [17.5, 43.4, 2], [18.3, 34.5, 2], [20.2, 25.7, 2], [20.9, 65.7, 4], [23.2, 38.4, 4], [28.6, 41.5, 4], [32.1, 39.0, 2], [39.6, 76.8, 4], [52.3, 48.8, 6], [92.2, 36.3, 2], [307.2, 436.0, 16], [560.7, 794.4, 4]], "BEB_cross_section_Å²": {"8 eV": 0.68, "10 eV": 2.27, "12 eV": 3.73, "15 eV": 6.0, "20 eV": 10.3, "30 eV": 17.2, "50 eV": 23.0, "70 eV": 24.4, "100 eV": 23.8, "200 eV": 19.1, "500 eV": 11.3, "1000 eV": 6.9}, "its_peak": {"eV": 75, "Å²": 24.4}, "BEB_rate_coefficient_for_Maxwellian_electrons_m³_per_s": {"kT = 2 eV": {"value": 2.3e-15, "with_the_methods'_highest_and_lowest_ionisation_energies": [2.1e-15, 2.3e-15]}, "kT = 3 eV": {"value": 1.1e-14, "with_the_methods'_highest_and_lowest_ionisation_energies": [1e-14, 1.1e-14]}, "kT = 5 eV": {"value": 4.7e-14, "with_the_methods'_highest_and_lowest_ionisation_energies": [4.6e-14, 4.7e-14]}, "kT = 10 eV": {"value": 1.9e-13, "with_the_methods'_highest_and_lowest_ionisation_energies": [1.9e-13, 1.9e-13]}}, "on_G₀W₀'s_levels": {"G₀W₀_levels_[binding_eV,kinetic_eV,electrons,make-up]": [[6.8, 41.5, 2, "68% W 5d"], [7.1, 39.7, 4, "56% W 5d, 30% C 2p"], [10.9, 32.4, 4, "85% C 2p"], [12.9, 37.5, 6, "69% C 2p"], [13.7, 51.0, 2, "28% C 2p, 27% O 2p"], [14.4, 51.6, 8, "62% O 2p, 32% C 2p"], [15.0, 36.3, 2, "61% C 2p"], [15.3, 40.0, 4, "72% C 2p"], [15.5, 34.5, 2, "61% C 2p, 22% H 1s"], [16.5, 35.5, 2, "41% H 1s, 35% C 2p"], [17.6, 67.7, 2, "49% O 2p, 21% C 2s"], [17.8, 53.1, 2, "29% O 2p, 23% C 2p"], [18.1, 33.4, 2, "47% C 2p, 21% H 1s"], [20.2, 39.2, 4, "48% C 2p, 32% C 2s"], [24.3, 42.4, 4, "58% C 2s, 26% C 2p"], [27.0, 39.4, 2, "66% C 2s"], [33.1, 78.0, 4, "58% O 2s"], [47.4, 49.1, 6, "96% W 5p", "DFT's"], [82.9, 37.0, 2, "94% W 5s", "DFT's"], [281.0, 435.4, 16, "99% C 1s", "DFT's"], [524.1, 793.7, 4, "100% O 1s", "DFT's"]], "BEB_cross_section_Å²": {"8 eV": 0.773, "10 eV": 2.35, "12 eV": 3.94, "15 eV": 6.72, "20 eV": 12.4, "30 eV": 20.3, "50 eV": 26.6, "70 eV": 27.9, "100 eV": 27.1, "200 eV": 21.6, "500 eV": 12.7, "1000 eV": 7.72}, "its_peak": {"eV": 72, "Å²": 27.9}, "BEB_rate_coefficient_for_Maxwellian_electrons_m³_per_s": {"kT = 2 eV": 2.5e-15, "kT = 3 eV": 1.2e-14, "kT = 5 eV": 5.4e-14, "kT = 10 eV": 2.2e-13}, "agreement": "Its first level, at 6.79 eV, is 1% below ωB97M-V's vertical ionisation energy without its spin–orbit shift. Its peak is 15% above that on Hartree–Fock's levels, and its rate at kT = 3 eV is 11% above theirs."}, "in_ωB97M-V": {"dipole_moment_D": 4.02, "mean_polarisability_Å³": 21.1}, "atoms_in_ωB97X-D3(BJ)_Å": "W 0.000 0.000 0.000; C 1.140 1.675 -1.090; C 1.208 0.427 -1.794; C 1.743 -0.729 -1.136; C 2.204 -0.625 0.218; C 2.013 0.571 0.941; C 1.475 1.736 0.278; H 0.720 2.553 -1.584; H 0.897 0.364 -2.837; H 1.840 -1.669 -1.680; H 2.597 -1.507 0.727; H 2.292 0.623 1.995; H 1.345 2.667 0.832; C -0.595 -1.891 0.226; O -0.851 -3.015 0.298; C -1.644 0.379 -1.065; O -2.529 0.619 -1.766", "run_times": ["ωB97X-D3(BJ) relaxations of a neutral species, with its vibrations, and its single points in four functionals and with spin–orbit coupling, and its ions at that structure, its Hartree–Fock orbitals and its dipole in small fields, in PySCF (17 atoms): 1,354 s on 16 vCPUs (AMD EPYC).", "ωB97X-D3(BJ) single points of a neutral and its cation, with the neutral's Hartree–Fock orbitals and G0W0 levels, in PySCF (17 atoms): 222 s on 16 vCPUs (AMD EPYC)."]}